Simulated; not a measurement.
{"formula": "KSr2RuO5", "space_group": "Immm", "property": "Mössbauer parameters", "of": {"nucleus": "99Ru"}, "method": {"name": "r²SCAN", "program": "dft", "known_error": "In our tests its isomer shifts missed 11 measured ones by 0.06 mm/s on average, of a range of 1.9."}, "notes": ["The parameters are for atoms at rest. Velocities are for the γ ray of 89.4 keV. The coupling is eQVzz, for the excited level's tabulated quadrupole moment Q of +231 mb (Stone, IAEA, INDC(NDS)-0833, 2021).", "The hyperfine field rests on the calculated magnetic order, leaves out its orbital and dipolar parts, which can be as large, and isn't given as a value. In our tests on two oxides, with parallel spins, it was 0.9 and 2.9 times the measured one.", "The isomer shift is against Ru metal, from the density at the nucleus by a straight line that is fitted to the measured shifts of 11 sites. Four of those are complex ions, which we calculated in salts of our own choice. We haven't compared this nucleus's calculated couplings with measured ones.", "The gradients are those of the magnetic state, whose order, uneven filling of the orbitals or slight distortion can give a site a gradient or an asymmetry that the structure's symmetry forbids.", "The gradient at Ru depends on how its open d shell is filled, which spin–orbit coupling, left out here, can change. In our tests on four salts of Fe with nearly degenerate d orbitals, the splittings were mostly 1.6 to 3 times too large.", "The remaining notes are on the crystal's structure and ground state.", "r²SCAN can choose the wrong magnetic order, or give one to a crystal that really has none."], "caution": "The crystal's structure or ground state is in some doubt; see the notes after the results.", "values": {"sites": {"Ru": {"isomer_shift_mm_per_s": 0.02, "quadrupole_coupling_mm_per_s": 0.65, "Vzz_1e21_V_per_m2": 8.37, "asymmetry": 0.33, "Vzz_axis": "along a (towards a neighbouring O)", "contact_hyperfine_field_T": null}}}, "structure": {"cell": {"a": 3.882, "b": 6.127, "c": 11.411}, "sites": [["K", "2a", 0, 0, 0], ["Sr", "4j", 0.5, 0, 0.2796], ["Ru", "2c", 0.5, 0.5, 0], ["O", "2d", 0.5, 0, 0.5], ["O", "8l", 0, 0.2182, 0.3728]], "relaxed_in": "r²SCAN", "starting_structure": "a calculated one from the Alexandria database"}, "ground_state": {"method": "r²SCAN", "program": "dft", "energy_above_hull_meV_per_atom": 0, "magnetic_order": "antiferromagnetic"}, "notes_on_the_results": {"notes": ["At Ru the calculation gives a contact hyperfine field of size 44.3 T.", "By Löwdin's projections, Ru's d orbitals hold 5.99 electrons, and dxy + dx²−y² − (dxz + dyz)/2 − dz² is +0.09, with z along the axis of Vzz. These counts move charge from anions to cations, so they compare only between sites with like neighbours, and to about 0.03 electron. A positive imbalance makes Vzz more positive, but uneven p orbitals, which aren't counted, often outweigh it.", "The remaining notes are on the crystal's structure and ground state.", "Without a U, the gap in r²SCAN of a compound with moments on an open d shell can be several times too narrow.", "The ground state leaves out spin–orbit coupling, which is strong on Ru, and can change or remove the moments, and with them the order and any gap."]}, "run_times": {"this_property": ["r²SCAN single point with electric field gradients (18 atoms, 150 k-points, spin-polarised): 22 s on 16 vCPUs (Intel Xeon).", "r²SCAN single point (18 atoms, 150 k-points, spin-polarised): 37 s on 16 vCPUs (Intel Xeon).", "Together these used 16 vCPU-minutes."]}}